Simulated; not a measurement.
{"formula": "CuSeO3·2H2O", "space_group": "P2_12_12_1", "property": "magnetic ordering temperature, exchange couplings and magnons", "method": {"name": "r²SCAN+U (U = 3 eV on Cu) fit to collinear orders' energies, with a classical Monte Carlo", "program": "The DFT code and UppASD 6.0.2", "known_error": "Our tests had too few crystals with such spins to give its error."}, "notes": ["The couplings are from the energies of collinear orders, with the relaxed crystal held. 15 runs were made, in cells of up to 88 atoms. The k-meshes have 12 to 24 points.", "The magnons are from linear spin-wave theory without anisotropy.", "Without a U, this fit gave KCuF₃ five times its measured temperature, so with spins on Cu its temperatures may be far too high.", "The Curie–Weiss temperature is much rougher than an ordering temperature, and can have the wrong sign where couplings compete.", "A coupling's neighbours are the number of such pairs that an atom of its first site has, on average.", "With the same couplings, quantum spins S would have mean-field and Curie–Weiss temperatures (S + 1)/S times as large as these classical ones.", "With a U the couplings and magnons may still be too strong. Classical spins order too low, which can hide that in the temperature.", "The remaining notes are on the crystal's structure and ground state.", "In our tests on ten oxides and oxychlorides of divalent Cu, the gap in r²SCAN with a U missed measured ones by 0.4 eV on average, and was from 1.0 too narrow to 0.4 too wide.", "r²SCAN+U can choose the wrong magnetic order, or give one to a crystal that really has none."], "values": {"neel_temperature_K": 20, "mean_field_temperature_K": 32, "curie_weiss_temperature_K": -41, "model_keeps_the_order": true, "magnon_bandwidth_meV": 19, "fastest_magnon_speed_km_per_s": 9.0, "slowest_magnon_speed_km_per_s": 4.6, "mean_spins_with_what_they_induce_μB": {"Cu": 1.0}, "chief_couplings": [{"pair": "Cu–Cu", "distance_Å": 4.61, "neighbours": 2, "spins": "parallel", "J_meV": -0.58}, {"pair": "Cu–Cu", "distance_Å": 4.9, "neighbours": 2, "spins": "opposed", "J_meV": -0.47}, {"pair": "Cu–Cu", "distance_Å": 5.48, "neighbours": 2, "spins": "opposed", "J_meV": 0.02}, {"pair": "Cu–Cu", "distance_Å": 5.68, "neighbours": 2, "spins": "opposed", "J_meV": -2.08}, {"pair": "Cu–Cu", "distance_Å": 5.87, "neighbours": 2, "spins": "opposed", "J_meV": -2.18}]}, "structure": {"cell": {"a": 6.616, "b": 7.384, "c": 9.128}, "sites": [["Cu", "4a", 0.2244, 0.0379, 0.0991], ["H", "4a", 0.0098, 0.4484, 0.1566], ["H", "4a", 0.0673, 0.647, 0.1797], ["H", "4a", 0.1189, 0.3158, 0.9446], ["H", "4a", 0.1926, 0.6244, 0.5419], ["Se", "4a", 0.0191, 0.7918, 0.86], ["O", "4a", -0.002, 0.9792, 0.9695], ["O", "4a", 0.019, 0.8923, 0.6902], ["O", "4a", 0.048, 0.0632, 0.3122], ["O", "4a", 0.1861, 0.2956, 0.0411], ["O", "4a", 0.2256, 0.2187, 0.6397]], "relaxed_in": "r²SCAN+U (U = 3 eV on Cu)", "starting_structure": "a measured one from the Crystallography Open Database"}, "ground_state": {"method": "r²SCAN+U", "program": "dft", "energy_above_hull_meV_per_atom": 0, "magnetic_order": "antiferromagnetic"}, "notes_on_the_results": {"notes": ["They are fitted to E = −Σ J e·e over pairs of unit vectors, so a positive J favours parallel spins. There are 7 couplings, out to 7.4 Å, which take in those of longer bonds. Of the couplings, 2 are too small to tell from none, and taken as none. The fit misses the energies by 0.01 meV per spin, where those energies span 9.4 meV per spin.", "All of one atom's couplings add up to: Cu +8.26 meV. In such a sum each counts as positive where it favours this order. In the model, parallel spins lie 9.4 meV per spin above this order, with the structure held.", "In the model this order is stable against every small turn, so no spiral, canting or other order lies lower."]}, "run_times": {"this_property": ["r²SCAN+U single point, 15 runs (spin-polarised): from 20 s (44 atoms, 24 k-points) to 45 s (88 atoms, 16 k-points) on 16 vCPUs (AMD EPYC), summing to 8.0 min.", "UppASD, classical Heisenberg Monte Carlo temperature scan with the model's ground state and spin waves (4 spins and 20 couplings per cell, supercells of some thousands of spins): 16 s on 16 vCPUs (Intel Xeon).", "Together these used 2.2 vCPU-hours."]}}